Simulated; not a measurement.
{"material": "EuSi₂ on diamond(111)", "family": "contacts to diamond", "design": {"semiconductor": "diamond", "face": "(111)", "contact": "EuSi2", "termination": null}, "name": "EuSi₂ on diamond(111)", "semiconductor": "diamond", "semiconductor_face": "(111)", "contact": "EuSi2", "contact_structure": "ThSi₂ type", "contact_space_group": "I4_1/amd", "spin": "collinear, started from parallel moments", "terminating_element": null, "segregated_element": null, "method": "Periodic cells of alternating semiconductor and contact, each with two interfaces and its own orientation of the contact, which takes the strain. The learned potential PET-MAD chose each cell's endings and arrangement. Our DFT code then relaxed all but the semiconductor's middle in r²SCAN (PAW, 480 eV). A barrier joins r²SCAN's Fermi level to the bulk's HSE06 band edges through the electrostatic potential in that middle, with spin–orbit coupling in the valence edge. It and the interface energy are means of the cell's two interfaces. The interface energy is against the bulk semiconductor and the strained contact, whose strain energy is r²SCAN's, at the chemical potentials given, which are in the middle of any range that is left free, and against the pure element for any added atoms. What any stress in that crystal adds to their difference is taken out. The comparison with measurements doesn't test that strain energy. The interface energy with no reservoir has each cell at the potentials that favour it least, of those that the two crystals allow. A relaxation has settled once its forces are under 0.12 eV/Å and the next step promises under 0.03 eV, or once they are under 0.35 eV/Å and two steps have gained under 0.03 eV.", "check_against_measurements": {"summary": "This method failed its comparison with measurements on such contacts. Against published hole barriers of 38 contacts on bare or terminated diamond, it was 0.62 eV off (root mean square), and 0.31 eV too high on average. The difference between two contacts or terminations was 0.66 eV off, which ties with the 0.67 eV of predicting none. Compounds and interface energies are unchecked. That comparison came before terminated faces were made to keep their order, and a rerun of most of those cases was no better. The calculated gap is 5.30 eV, against a measured 5.47 (as quoted by Baumann and Nemanich, Journal of Applied Physics 83, 2072, 1998). So these values are this method's, and aren't known to be a real contact's.", "properties": {}}, "notes": ["every interface is clean and at 0 K; the search lets the outer 3 to 4 Å of each crystal mix, which for a reactive metal can take up most or all of the contact, as that may be only 11 Å thick", "the search is short and can miss the lowest arrangement, and the barriers have no image lowering or band bending", "the k-mesh is shifted to leave out the zone's centre, so states at a band's very edge aren't sampled; a negative barrier means that the Fermi level lies in the band, and its size is rough", "VASP supplied the band edges' small steps from the k-mesh to the true extrema, and the spin–orbit shift", "the learned potential was given Sr in place of Eu"], "electron_barrier_eV": 3.94, "hole_barrier_eV": 1.35, "hse06_band_gap_eV": 5.3, "interface_energy_J_per_m2": 3.18, "interface_energy_with_no_reservoir_J_per_m2": 3.28, "values_are": "means over the cells", "cells_without_a_result": 0, "barrier_standard_error_eV": 0.1, "barrier_standard_error_is": "from the 0.14 eV by which such a contact's cells usually scatter", "chemical_potentials_against_the_elements_eV": {"C": 0.0, "Eu": -0.88, "Si": -0.44}, "cells": [{"contact_face": "(001)", "contact_strains_percent": [2.1, -1.7], "area_angstrom2": 54.9, "formula": "C200Eu12Si24", "electron_barrier_eV": 3.85, "hole_barrier_eV": 1.44, "interface_energy_J_per_m2": 3.13, "k_mesh": [6, 2, 1], "largest_force_eV_per_angstrom": 0.289, "relaxation_settled": true, "thickest_mixed_layer_angstrom": 0.0, "contact_atoms": 36, "contact_atoms_over_3.6_angstrom_from_the_semiconductors": 24, "structure_from_the_learned_potential": {"lattice_angstrom": [[0.0, 4.361, 0.0], [-12.589, 0.0, 0.0], [2.483, -1.283, 34.787]], "species": ["Si", "Si", "Si", "Eu", "Eu", "Eu", "Si", "Si", "Si", "C", "C", "C", "C", "C", "C", "C", "C", "C", "C", "C", "C", "C", "C", "C", "C", "C", "C", "C", "C", "C", "C", "C", "C", "C", "C", "C", "C", "C", "C", "C", "C", "C", "C", "C", "C", "C", "C", "C", "C", "C", "C", "C", "C", "C", "C", "C", "C", "C", "C", "C", "C", "C", "C", "C", "C", "C", "C", "C", "C", "C", "C", "C", "C", "C", "C", "C", "C", "C", "C", "C", "C", "C", "C", "C", "C", "C", "C", "C", "C", "C", "C", "C", "C", "C", "C", "C", "C", "C", "C", "C", "C", "C", "C", "C", "C", "C", "C", "C", "C", "C", "C", "C", "C", "C", "C", "C", "C", "C", "C", "C", "C", "C", "C", "C", "C", "C", "C", "C", "C", "C", "C", "C", "C", "C", "C", "C", "C", "C", "C", "C", "C", "C", "C", "C", "C", "C", "C", "C", "C", "C", "C", "C", "C", "C", "C", "C", "C", "C", "C", "C", "C", "C", "C", "C", "C", "C", "C", "C", "C", "C", "C", "C", "C", "C", "C", "C", "C", "C", "C", "C", "C", "C", "C", "C", "C", "C", "C", "C", "C", "C", "C", "C", "C", "C", "C", "C", "C", "C", "C", "C", "C", "C", "C", "C", "C", "C", "C", "C", "C", "Si", "Si", "Si", "Eu", "Eu", "Eu", "Si", "Si", "Si", "Si", "Si", "Si", "Eu", "Eu", "Eu", "Si", "Si", "Si", "Si", "Si", "Si", "Eu", "Eu", "Eu", "Si", "Si", "Si"], "cartesian_positions_angstrom": [[-5.806, 1.014, -14.285], [-1.663, 1.02, -14.285], [-10.023, 0.968, -14.297], [-7.967, 3.147, -13.179], [-12.124, 3.166, -13.172], [-3.751, 3.216, -13.042], [-10.068, 1.264, -12.029], [-6.161, 0.812, -11.935], [-1.387, 0.816, -11.932], [-3.775, 2.181, -10.576], [-8.846, 2.162, -10.564], [-11.299, 2.162, -10.556], [-1.264, 2.154, -10.53], [-6.288, 2.151, -10.534], [-0.029, 0.017, -10.515], [-7.528, 0.012, -10.515], [-5.054, 0.018, -10.518], [-2.5, 0.022, -10.519], [-10.071, 0.02, -10.53], [-7.556, 2.895, -10.132], [-12.586, 2.9, -10.124], [-5.027, 2.9, -10.093], [-2.525, 2.904, -10.096], [-3.778, 0.754, -10.078], [-10.071, 2.915, -10.052], [-8.797, 0.73, -10.01], [-11.344, 0.728, -10.01], [-6.299, 0.72, -9.907], [-1.257, 0.723, -9.902], [-12.591, 2.907, -8.486], [-7.567, 2.902, -8.492], [-5.041, 2.913, -8.487], [-2.518, 2.907, -8.49], [-3.78, 0.723, -8.479], [-10.071, 2.921, -8.483], [-8.805, 0.731, -8.463], [-11.34, 0.727, -8.462], [-6.291, 0.722, -8.417], [-1.258, 0.726, -8.413], [-3.778, 3.631, -7.979], [-11.333, 3.633, -7.97], [-8.815, 3.639, -7.969], [-10.073, 1.459, -7.971], [-1.265, 3.624, -7.957], [-2.528, 1.456, -7.96], [-5.029, 1.462, -7.96], [-6.304, 3.619, -7.964], [-7.555, 1.458, -7.948], [0.005, 1.463, -7.948], [-3.774, 3.63, -6.426], [-10.068, 1.458, -6.425], [-11.332, 3.63, -6.421], [-5.026, 1.456, -6.417], [-1.253, 3.623, -6.414], [-2.52, 1.454, -6.418], [-8.808, 3.636, -6.422], [-6.295, 3.631, -6.42], [-7.556, 1.458, -6.408], [0.002, 1.455, -6.411], [-10.071, 0.002, -5.917], [-2.516, -0.005, -5.915], [0.002, 4.359, -5.907], [-5.031, 4.358, -5.911], [-7.552, 4.359, -5.901], [-11.329, 2.178, -5.907], [-3.772, 2.181, -5.9], [-8.814, 2.186, -5.902], [-6.291, 2.182, -5.904], [-1.257, 2.176, -5.9], [-7.549, 0.001, -4.359], [-10.066, 0.0, -4.37], [-2.517, 4.356, -4.371], [-12.585, -0.004, -4.366], [-6.29, 2.179, -4.365], [-11.324, 2.177, -4.366], [-1.257, 2.177, -4.361], [-3.775, 2.18, -4.36], [-5.03, -0.003, -4.366], [-8.81, 2.18, -4.36], [-3.772, 0.723, -3.853], [-5.033, 2.907, -3.85], [-1.258, 0.72, -3.855], [-2.515, 2.906, -3.85], [-11.326, 0.721, -3.853], [0.005, 2.903, -3.85], [-8.809, 0.726, -3.852], [-10.07, 2.909, -3.85], [-6.287, 0.726, -3.854], [-7.548, 2.907, -3.851], [-3.777, 0.727, -2.313], [-5.036, 2.907, -2.313], [-1.259, 0.727, -2.313], [-2.518, 2.907, -2.313], [-11.33, 0.727, -2.313], [0.0, 2.907, -2.313], [-8.812, 0.727, -2.313], [-10.071, 2.907, -2.313], [-6.294, 0.727, -2.313], [-7.553, 2.907, -2.313], [-2.518, 1.454, -1.799], [-3.777, 3.634, -1.799], [0.0, 1.454, -1.799], [-1.259, 3.634, -1.799], [-10.071, 1.454, -1.799], [-11.33, 3.634, -1.799], [-7.553, 1.454, -1.799], [-8.812, 3.634, -1.799], [-5.036, 1.454, -1.799], [-6.294, 3.634, -1.799], [-2.518, 1.454, -0.257], [-3.777, 3.634, -0.257], [0.0, 1.454, -0.257], [-1.259, 3.634, -0.257], [-10.071, 1.454, -0.257], [-11.33, 3.634, -0.257], [-7.553, 1.454, -0.257], [-8.812, 3.634, -0.257], [-5.036, 1.454, -0.257], [-6.294, 3.634, -0.257], [-1.259, 2.18, 0.257], [-2.518, 4.361, 0.257], [-11.33, 2.18, 0.257], [0.0, 4.361, 0.257], [-8.812, 2.18, 0.257], [-10.071, 4.361, 0.257], [-6.294, 2.18, 0.257], [-7.553, 4.361, 0.257], [-3.777, 2.18, 0.257], [-5.036, 4.361, 0.257], [-1.259, 2.18, 1.799], [-2.518, 4.361, 1.799], [-11.33, 2.18, 1.799], [0.0, 4.361, 1.799], [-8.812, 2.18, 1.799], [-10.071, 4.361, 1.799], [-6.294, 2.18, 1.799], [-7.553, 4.361, 1.799], [-3.777, 2.18, 1.799], [-5.036, 4.361, 1.799], [0.0, 2.907, 2.313], [-1.259, 0.727, 2.313], [-10.071, 2.907, 2.313], [-11.33, 0.727, 2.313], [-7.553, 2.907, 2.313], [-8.812, 0.727, 2.313], [-5.036, 2.907, 2.313], [-6.294, 0.727, 2.313], [-2.518, 2.907, 2.313], [-3.777, 0.727, 2.313], [-0.002, 2.915, 3.852], [-1.26, 0.732, 3.852], [-10.071, 2.913, 3.85], [-11.329, 0.736, 3.85], [-7.556, 2.912, 3.854], [-8.81, 0.734, 3.853], [-5.035, 2.914, 3.85], [-6.298, 0.731, 3.852], [-2.514, 2.915, 3.856], [-3.774, 0.738, 3.849], [-3.778, 3.648, 4.36], [-2.511, 1.46, 4.366], [-10.068, 1.457, 4.36], [-0.005, 1.46, 4.361], [-5.039, 1.456, 4.357], [-11.329, 3.646, 4.362], [-7.553, 1.46, 4.368], [-8.816, 3.641, 4.366], [-6.294, 3.638, 4.366], [-1.257, 3.641, 4.375], [-10.066, 1.449, 5.897], [-5.039, 1.455, 5.895], [-2.508, 1.449, 5.909], [-0.014, 1.455, 5.904], [-3.775, 3.652, 5.909], [-11.326, 3.648, 5.911], [-8.812, 3.64, 5.918], [-7.556, 1.454, 5.914], [-6.288, 3.638, 5.917], [-1.25, 3.639, 5.933], [-3.772, 2.185, 6.367], [-11.332, 2.182, 6.368], [-8.823, 2.184, 6.419], [-6.288, 2.182, 6.418], [-7.549, 4.352, 6.431], [-5.037, 0.013, 6.439], [-2.514, 4.36, 6.444], [-1.26, 2.185, 6.447], [0.01, 4.369, 6.442], [-10.065, 0.008, 6.443], [-3.773, 2.188, 7.858], [-11.323, 2.191, 7.859], [-8.831, 2.182, 7.969], [-6.276, 2.179, 7.966], [-7.555, 4.353, 8.001], [-1.255, 2.152, 8.046], [-2.507, 0.011, 8.049], [-0.006, 0.012, 8.046], [-5.037, 0.013, 8.082], [-10.063, 0.017, 8.083], [-2.533, 2.892, 8.474], [-5.003, 2.893, 8.465], [-12.567, 2.894, 8.469], [-10.1, 2.899, 8.47], [-7.552, 2.884, 8.478], [-3.768, 0.76, 8.49], [-11.333, 0.76, 8.486], [-8.773, 0.751, 8.518], [-6.33, 0.745, 8.518], [-1.256, 0.724, 8.542], [-3.636, 2.096, 9.899], [-11.465, 2.092, 9.898], [-7.55, 1.648, 9.982], [-1.245, 4.053, 11.025], [-5.457, 4.116, 11.134], [-9.619, 4.107, 11.135], [-7.53, 1.929, 12.252], [-11.76, 1.888, 12.25], [-3.306, 1.888, 12.254], [-5.403, 1.924, 13.448], [-1.241, 1.888, 13.467], [-9.663, 1.92, 13.446], [-3.326, 4.076, 14.577], [-11.744, 4.076, 14.576], [-7.536, 4.096, 14.593], [-5.422, 1.895, 15.782], [-1.243, 1.893, 15.804], [-9.658, 1.896, 15.781], [-5.424, 4.07, 16.96], [-1.244, 4.076, 16.955], [-9.656, 4.072, 16.965], [-7.542, 1.885, 18.146], [-3.333, 1.906, 18.173], [-11.747, 1.909, 18.174], [-5.412, 4.071, 19.295], [-1.252, 4.103, 19.297], [-9.672, 4.08, 19.303]]}, "structure_relaxed_in_r2scan": {"lattice_angstrom": [[0.0, 4.361, 0.0], [-12.589, 0.0, 0.0], [2.518, -1.323, 34.432]], "species": ["Si", "Si", "Si", "Eu", "Eu", "Eu", "Si", "Si", "Si", "C", "C", "C", "C", "C", "C", "C", "C", "C", "C", "C", "C", "C", "C", "C", "C", "C", "C", "C", "C", "C", "C", "C", "C", "C", "C", "C", "C", "C", "C", "C", "C", "C", "C", "C", "C", "C", "C", "C", "C", "C", "C", "C", "C", "C", "C", "C", "C", "C", "C", "C", "C", "C", "C", "C", "C", "C", "C", "C", "C", "C", "C", "C", "C", "C", "C", "C", "C", "C", "C", "C", "C", "C", "C", "C", "C", "C", "C", "C", "C", "C", "C", "C", "C", "C", "C", "C", "C", "C", "C", "C", "C", "C", "C", "C", "C", "C", "C", "C", "C", "C", "C", "C", "C", "C", "C", "C", "C", "C", "C", "C", "C", "C", "C", "C", "C", "C", "C", "C", "C", "C", "C", "C", "C", "C", "C", "C", "C", "C", "C", "C", "C", "C", "C", "C", "C", "C", "C", "C", "C", "C", "C", "C", "C", "C", "C", "C", "C", "C", "C", "C", "C", "C", "C", "C", "C", "C", "C", "C", "C", "C", "C", "C", "C", "C", "C", "C", "C", "C", "C", "C", "C", "C", "C", "C", "C", "C", "C", "C", "C", "C", "C", "C", "C", "C", "C", "C", "C", "C", "C", "C", "C", "C", "C", "C", "C", "C", "C", "C", "C", "Si", "Si", "Si", "Eu", "Eu", "Eu", "Si", "Si", "Si", "Si", "Si", "Si", "Eu", "Eu", "Eu", "Si", "Si", "Si", "Si", "Si", "Si", "Eu", "Eu", "Eu", "Si", "Si", "Si"], "cartesian_positions_angstrom": [[-5.892, 1.056, -14.258], [-1.647, 1.056, -14.258], [-10.063, 0.944, -14.273], [-7.989, 3.172, -13.148], [-12.14, 3.175, -13.146], [-3.771, 3.256, -13.052], [-10.068, 1.285, -12.027], [-6.136, 0.843, -11.967], [-1.412, 0.841, -11.968], [-3.775, 2.18, -10.598], [-8.845, 2.176, -10.565], [-11.297, 2.169, -10.559], [-1.265, 2.143, -10.534], [-6.288, 2.143, -10.526], [-0.038, 0.015, -10.526], [-7.515, 0.014, -10.538], [-5.057, 0.013, -10.529], [-2.492, 0.01, -10.532], [-10.063, 0.024, -10.535], [-7.552, 2.899, -10.114], [-12.592, 2.896, -10.112], [-5.026, 2.897, -10.091], [-2.523, 2.895, -10.092], [-3.772, 0.741, -10.098], [-10.072, 2.923, -10.05], [-8.787, 0.735, -10.028], [-11.344, 0.726, -10.024], [-6.3, 0.712, -9.912], [-1.258, 0.717, -9.911], [-12.586, 2.9, -8.49], [-7.557, 2.905, -8.492], [-5.035, 2.91, -8.495], [-2.514, 2.905, -8.498], [-3.776, 0.728, -8.503], [-10.066, 2.921, -8.486], [-8.798, 0.731, -8.48], [-11.34, 0.726, -8.474], [-6.293, 0.725, -8.424], [-1.261, 0.718, -8.422], [-3.772, 3.636, -7.991], [-11.332, 3.631, -7.98], [-8.807, 3.64, -7.975], [-10.069, 1.459, -7.982], [-1.258, 3.619, -7.961], [-2.525, 1.455, -7.967], [-5.027, 1.458, -7.967], [-6.295, 3.624, -7.968], [-7.553, 1.46, -7.956], [0.0, 1.454, -7.953], [-3.78, 3.636, -6.435], [-10.069, 1.459, -6.432], [-11.335, 3.634, -6.431], [-5.035, 1.458, -6.424], [-1.258, 3.625, -6.42], [-2.526, 1.453, -6.423], [-8.81, 3.638, -6.426], [-6.297, 3.63, -6.426], [-7.555, 1.46, -6.42], [0.0, 1.457, -6.416], [-10.075, 0.002, -5.921], [-2.52, -0.004, -5.915], [-0.002, 4.36, -5.908], [-5.038, 4.361, -5.918], [-7.552, 4.364, -5.912], [-11.329, 2.182, -5.912], [-3.78, 2.184, -5.912], [-8.811, 2.186, -5.911], [-6.296, 2.184, -5.907], [-1.263, 2.177, -5.904], [-7.558, 0.003, -4.371], [-10.074, 0.001, -4.376], [-2.518, 4.361, -4.37], [-12.588, 0.001, -4.367], [-6.294, 2.18, -4.367], [-11.331, 2.18, -4.37], [-1.259, 2.178, -4.364], [-3.777, 2.182, -4.37], [-5.036, 0.002, -4.375], [-8.817, 2.183, -4.368], [-3.777, 0.726, -3.855], [-5.036, 2.911, -3.854], [-1.259, 0.724, -3.854], [-2.518, 2.908, -3.854], [-11.33, 0.727, -3.854], [0.0, 2.908, -3.854], [-8.818, 0.727, -3.855], [-10.075, 2.91, -3.854], [-6.295, 0.725, -3.855], [-7.555, 2.909, -3.855], [-3.777, 0.727, -2.313], [-5.036, 2.907, -2.313], [-1.259, 0.727, -2.313], [-2.518, 2.907, -2.313], [-11.33, 0.727, -2.313], [0.0, 2.907, -2.313], [-8.812, 0.727, -2.313], [-10.071, 2.907, -2.313], [-6.294, 0.727, -2.313], [-7.553, 2.907, -2.313], [-2.518, 1.454, -1.799], [-3.777, 3.634, -1.799], [0.0, 1.454, -1.799], [-1.259, 3.634, -1.799], [-10.071, 1.454, -1.799], [-11.33, 3.634, -1.799], [-7.553, 1.454, -1.799], [-8.812, 3.634, -1.799], [-5.036, 1.454, -1.799], [-6.294, 3.634, -1.799], [-2.518, 1.454, -0.257], [-3.777, 3.634, -0.257], [0.0, 1.454, -0.257], [-1.259, 3.634, -0.257], [-10.071, 1.454, -0.257], [-11.33, 3.634, -0.257], [-7.553, 1.454, -0.257], [-8.812, 3.634, -0.257], [-5.036, 1.454, -0.257], [-6.294, 3.634, -0.257], [-1.259, 2.18, 0.257], [-2.518, 4.361, 0.257], [-11.33, 2.18, 0.257], [0.0, 4.361, 0.257], [-8.812, 2.18, 0.257], [-10.071, 4.361, 0.257], [-6.294, 2.18, 0.257], [-7.553, 4.361, 0.257], [-3.777, 2.18, 0.257], [-5.036, 4.361, 0.257], [-1.259, 2.18, 1.799], [-2.518, 4.361, 1.799], [-11.33, 2.18, 1.799], [0.0, 4.361, 1.799], [-8.812, 2.18, 1.799], [-10.071, 4.361, 1.799], [-6.294, 2.18, 1.799], [-7.553, 4.361, 1.799], [-3.777, 2.18, 1.799], [-5.036, 4.361, 1.799], [0.0, 2.907, 2.313], [-1.259, 0.727, 2.313], [-10.071, 2.907, 2.313], [-11.33, 0.727, 2.313], [-7.553, 2.907, 2.313], [-8.812, 0.727, 2.313], [-5.036, 2.907, 2.313], [-6.294, 0.727, 2.313], [-2.518, 2.907, 2.313], [-3.777, 0.727, 2.313], [0.005, 2.915, 3.86], [-1.256, 0.728, 3.853], [-10.072, 2.91, 3.854], [-11.328, 0.73, 3.848], [-7.549, 2.909, 3.862], [-8.807, 0.725, 3.854], [-5.033, 2.909, 3.854], [-6.293, 0.726, 3.852], [-2.514, 2.912, 3.86], [-3.776, 0.726, 3.85], [-3.777, 3.641, 4.366], [-2.514, 1.453, 4.369], [-10.066, 1.451, 4.362], [-0.0, 1.455, 4.368], [-5.036, 1.451, 4.363], [-11.324, 3.648, 4.369], [-7.55, 1.452, 4.378], [-8.814, 3.634, 4.372], [-6.287, 3.636, 4.373], [-1.256, 3.637, 4.377], [-10.065, 1.447, 5.899], [-5.035, 1.447, 5.9], [-2.51, 1.452, 5.914], [-0.004, 1.453, 5.913], [-3.772, 3.647, 5.907], [-11.327, 3.646, 5.91], [-8.812, 3.635, 5.922], [-7.552, 1.446, 5.928], [-6.292, 3.634, 5.921], [-1.256, 3.635, 5.933], [-3.776, 2.187, 6.369], [-11.325, 2.185, 6.368], [-8.821, 2.18, 6.421], [-6.281, 2.179, 6.419], [-7.551, 4.347, 6.438], [-5.037, 0.001, 6.436], [-2.516, 4.361, 6.443], [-1.257, 2.182, 6.443], [0.005, 4.362, 6.443], [-10.065, 0.003, 6.439], [-3.779, 2.188, 7.858], [-11.323, 2.19, 7.857], [-8.831, 2.173, 7.97], [-6.272, 2.176, 7.969], [-7.554, 4.344, 8.0], [-1.262, 2.154, 8.038], [-2.508, 0.009, 8.038], [-0.006, 0.008, 8.039], [-5.032, 0.009, 8.058], [-10.071, 0.007, 8.06], [-2.538, 2.894, 8.475], [-4.996, 2.893, 8.478], [-12.569, 2.89, 8.47], [-10.106, 2.891, 8.479], [-7.553, 2.881, 8.48], [-3.768, 0.759, 8.473], [-11.334, 0.76, 8.471], [-8.78, 0.732, 8.508], [-6.326, 0.733, 8.504], [-1.257, 0.719, 8.547], [-3.617, 2.061, 9.912], [-11.485, 2.061, 9.91], [-7.551, 1.618, 9.971], [-1.253, 4.008, 11.003], [-5.472, 4.091, 11.094], [-9.624, 4.089, 11.096], [-7.546, 1.958, 12.217], [-11.719, 1.848, 12.203], [-3.375, 1.848, 12.203], [-5.449, 1.899, 13.353], [-1.252, 1.858, 13.312], [-9.643, 1.896, 13.353], [-3.351, 4.048, 14.461], [-11.742, 4.047, 14.462], [-7.546, 4.09, 14.474], [-5.441, 1.88, 15.66], [-1.252, 1.886, 15.633], [-9.651, 1.88, 15.66], [-5.441, 4.063, 16.716], [-1.252, 4.056, 16.746], [-9.651, 4.062, 16.717], [-7.546, 1.85, 17.903], [-3.351, 1.894, 17.916], [-11.741, 1.895, 17.917], [-5.449, 4.042, 19.023], [-1.252, 4.084, 19.067], [-9.642, 4.045, 19.024]]}}, {"contact_face": "(103)", "contact_strains_percent": [2.1, -5.9], "area_angstrom2": 38.4, "formula": "C140Eu10Si18", "electron_barrier_eV": 4.03, "hole_barrier_eV": 1.27, "interface_energy_J_per_m2": 3.24, "k_mesh": [6, 4, 1], "largest_force_eV_per_angstrom": 0.216, "relaxation_settled": true, "thickest_mixed_layer_angstrom": 0.0, "contact_atoms": 28, "contact_atoms_over_3.6_angstrom_from_the_semiconductors": 20, "structure_from_the_learned_potential": {"lattice_angstrom": [[0.0, 4.361, 0.0], [-8.812, -2.18, 0.0], [2.116, 1.096, 38.258]], "species": ["Eu", "Si", "Si", "Eu", "Eu", "Si", "Si", "C", "C", "C", "C", "C", "C", "C", "C", "C", "C", "C", "C", "C", "C", "C", "C", "C", "C", "C", "C", "C", "C", "C", "C", "C", "C", "C", "C", "C", "C", "C", "C", "C", "C", "C", "C", "C", "C", "C", "C", "C", "C", "C", "C", "C", "C", "C", "C", "C", "C", "C", "C", "C", "C", "C", "C", "C", "C", "C", "C", "C", "C", "C", "C", "C", "C", "C", "C", "C", "C", "C", "C", "C", "C", "C", "C", "C", "C", "C", "C", "C", "C", "C", "C", "C", "C", "C", "C", "C", "C", "C", "C", "C", "C", "C", "C", "C", "C", "C", "C", "C", "C", "C", "C", "C", "C", "C", "C", "C", "C", "C", "C", "C", "C", "C", "C", "C", "C", "C", "C", "C", "C", "C", "C", "C", "C", "C", "C", "C", "C", "C", "C", "C", "C", "C", "C", "C", "C", "C", "C", "Si", "Si", "Eu", "Eu", "Si", "Si", "Eu", "Si", "Si", "Eu", "Si", "Si", "Eu", "Si", "Si", "Eu", "Si", "Si", "Eu", "Si", "Si"], "cartesian_positions_angstrom": [[-2.64, 0.906, -16.576], [-0.713, 3.094, -15.692], [-7.358, 0.926, -14.855], [-5.1, -1.332, -13.936], [-0.304, 0.944, -13.167], [-2.525, 2.93, -11.956], [-6.33, 0.742, -11.952], [-8.812, -2.165, -10.61], [-3.74, 2.199, -10.525], [-7.537, 0.022, -10.534], [-1.29, 2.189, -10.528], [-2.522, -0.044, -10.519], [-5.073, 0.005, -10.516], [-6.295, 2.136, -10.512], [-7.562, -1.459, -10.113], [-3.783, 0.721, -10.109], [-0.008, 2.944, -10.118], [-1.254, 0.712, -10.11], [-5.033, 2.896, -10.092], [-6.299, 0.714, -9.915], [-2.514, 2.9, -9.916], [-7.553, -1.453, -8.491], [-1.264, 0.721, -8.493], [-8.808, 0.726, -8.493], [-3.773, 0.726, -8.491], [-5.034, 2.9, -8.481], [-6.292, 0.721, -8.417], [-2.517, 2.901, -8.419], [-0.008, 1.451, -7.993], [-2.517, 1.441, -7.953], [-7.557, 1.457, -7.961], [-6.292, -0.741, -7.957], [-1.25, 3.632, -7.961], [-3.783, -0.724, -7.957], [-5.025, 1.45, -7.958], [-8.81, -0.727, -6.434], [-6.297, -0.735, -6.415], [-2.518, 1.442, -6.41], [-7.563, 1.455, -6.418], [-1.253, 3.635, -6.417], [-5.029, 1.454, -6.415], [-3.78, -0.728, -6.416], [-1.256, 2.177, -5.913], [-7.556, -0.002, -5.91], [-3.776, 2.179, -5.9], [-8.814, -2.177, -5.904], [-6.296, 2.175, -5.903], [-5.035, -0.005, -5.904], [-2.518, -0.006, -5.902], [-7.555, -0.004, -4.369], [-3.771, 2.177, -4.361], [-1.253, 2.177, -4.37], [-6.294, 2.178, -4.362], [-8.813, -2.18, -4.363], [-5.038, 0.0, -4.363], [-2.516, -0.004, -4.363], [-5.032, 2.904, -3.853], [-2.51, 2.902, -3.852], [-3.776, 0.724, -3.849], [-8.81, 0.724, -3.853], [-1.258, 0.726, -3.851], [-6.299, 0.724, -3.851], [-7.553, -1.456, -3.851], [-5.036, 2.907, -2.313], [-2.518, 2.907, -2.313], [-3.777, 0.727, -2.313], [-8.812, 0.727, -2.313], [-1.259, 0.727, -2.313], [-6.294, 0.727, -2.313], [-7.553, -1.454, -2.313], [-3.777, -0.727, -1.799], [-1.259, 3.634, -1.799], [-2.518, 1.454, -1.799], [-7.553, 1.454, -1.799], [0.0, 1.454, -1.799], [-5.036, 1.454, -1.799], [-6.294, -0.727, -1.799], [-3.777, -0.727, -0.257], [-1.259, 3.634, -0.257], [-2.518, 1.454, -0.257], [-7.553, 1.454, -0.257], [0.0, 1.454, -0.257], [-5.036, 1.454, -0.257], [-6.294, -0.727, -0.257], [-2.518, 0.0, 0.257], [0.0, 4.361, 0.257], [-1.259, 2.18, 0.257], [-6.294, 2.18, 0.257], [-7.553, 0.0, 0.257], [-3.777, 2.18, 0.257], [-5.036, 0.0, 0.257], [-2.518, 0.0, 1.799], [0.0, 4.361, 1.799], [-1.259, 2.18, 1.799], [-6.294, 2.18, 1.799], [-7.553, 0.0, 1.799], [-3.777, 2.18, 1.799], [-5.036, 0.0, 1.799], [-1.259, 0.727, 2.313], [-7.553, -1.454, 2.313], [-8.812, 0.727, 2.313], [-5.036, 2.907, 2.313], [-6.294, 0.727, 2.313], [-2.518, 2.907, 2.313], [-3.777, 0.727, 2.313], [-1.264, 0.734, 3.847], [-7.552, -1.456, 3.85], [-8.816, 0.728, 3.849], [-5.038, 2.911, 3.852], [-6.292, 0.733, 3.855], [-2.52, 2.912, 3.854], [-3.779, 0.734, 3.857], [-7.556, 1.457, 4.363], [-1.255, 3.639, 4.361], [-6.292, -0.724, 4.363], [-3.785, -0.723, 4.367], [-2.52, 1.464, 4.37], [-0.005, 1.45, 4.358], [-5.037, 1.459, 4.373], [-7.554, 1.457, 5.906], [-1.25, 3.628, 5.906], [-6.282, -0.726, 5.909], [-3.784, -0.736, 5.915], [-2.514, 1.453, 5.911], [-0.013, 1.454, 5.903], [-5.036, 1.456, 5.933], [-7.555, -0.005, 6.357], [-2.517, -0.006, 6.37], [-6.299, 2.184, 6.434], [-3.77, 2.173, 6.439], [-1.261, 2.18, 6.443], [-8.809, 2.186, 6.429], [-5.032, 0.004, 6.441], [-7.554, 0.006, 7.853], [-2.516, -0.005, 7.866], [-6.285, 2.191, 8.052], [-3.788, 2.185, 8.053], [-8.821, -2.174, 8.042], [-5.033, -0.037, 8.061], [-1.253, 2.182, 8.06], [-2.521, 2.94, 8.471], [-7.556, -1.413, 8.452], [-8.772, 0.715, 8.462], [-3.742, 0.705, 8.472], [-1.299, 0.706, 8.481], [-6.32, 0.709, 8.466], [-5.036, 2.89, 8.558], [-7.51, -0.022, 9.895], [-2.518, -0.029, 9.913], [-4.746, 1.964, 11.121], [0.058, 4.236, 11.879], [-6.492, -0.193, 12.793], [-4.317, -0.189, 13.614], [-2.398, 1.998, 14.511], [-8.264, -0.167, 14.244], [-0.216, 4.186, 15.125], [-6.03, 1.996, 15.171], [-3.972, -0.183, 16.044], [-1.769, -0.174, 16.834], [-8.463, -0.178, 17.588], [-5.423, -0.185, 17.81], [-6.316, 1.998, 18.369], [-3.274, 2.0, 18.605], [-1.151, 4.18, 19.362], [-7.758, 2.011, 20.141], [-5.7, -0.172, 21.013], [-2.702, -0.195, 21.074], [-3.475, 1.978, 21.943]]}, "structure_relaxed_in_r2scan": {"lattice_angstrom": [[0.0, 4.361, 0.0], [-8.812, -2.18, 0.0], [0.979, 0.567, 36.604]], "species": ["Eu", "Si", "Si", "Eu", "Eu", "Si", "Si", "C", "C", "C", "C", "C", "C", "C", "C", "C", "C", "C", "C", "C", "C", "C", "C", "C", "C", "C", "C", "C", "C", "C", "C", "C", "C", "C", "C", "C", "C", "C", "C", "C", "C", "C", "C", "C", "C", "C", "C", "C", "C", "C", "C", "C", "C", "C", "C", "C", "C", "C", "C", "C", "C", "C", "C", "C", "C", "C", "C", "C", "C", "C", "C", "C", "C", "C", "C", "C", "C", "C", "C", "C", "C", "C", "C", "C", "C", "C", "C", "C", "C", "C", "C", "C", "C", "C", "C", "C", "C", "C", "C", "C", "C", "C", "C", "C", "C", "C", "C", "C", "C", "C", "C", "C", "C", "C", "C", "C", "C", "C", "C", "C", "C", "C", "C", "C", "C", "C", "C", "C", "C", "C", "C", "C", "C", "C", "C", "C", "C", "C", "C", "C", "C", "C", "C", "C", "C", "C", "C", "Si", "Si", "Eu", "Eu", "Si", "Si", "Eu", "Si", "Si", "Eu", "Si", "Si", "Eu", "Si", "Si", "Eu", "Si", "Si", "Eu", "Si", "Si"], "cartesian_positions_angstrom": [[-2.254, 1.231, -15.937], [-0.377, 3.433, -15.053], [-6.955, 1.208, -14.309], [-4.84, -1.079, -13.51], [-0.074, 1.278, -12.819], [-2.45, 2.916, -11.987], [-6.463, 0.893, -11.988], [-8.81, -2.187, -10.572], [-3.735, 2.205, -10.553], [-7.536, 0.019, -10.523], [-1.294, 2.19, -10.524], [-2.52, -0.051, -10.532], [-5.082, 0.022, -10.551], [-6.297, 2.154, -10.522], [-7.556, -1.461, -10.085], [-3.785, 0.725, -10.134], [-0.008, 2.921, -10.086], [-1.263, 0.708, -10.093], [-5.03, 2.91, -10.111], [-6.29, 0.722, -9.927], [-2.522, 2.902, -9.906], [-7.552, -1.454, -8.49], [-1.264, 0.722, -8.492], [-8.816, 0.72, -8.493], [-3.779, 0.724, -8.503], [-5.038, 2.91, -8.496], [-6.294, 0.728, -8.433], [-2.52, 2.904, -8.424], [-0.003, 1.447, -7.987], [-2.521, 1.445, -7.964], [-7.562, 1.453, -7.968], [-6.296, -0.731, -7.965], [-1.254, 3.634, -7.962], [-3.786, -0.726, -7.965], [-5.029, 1.457, -7.973], [-8.815, -0.732, -6.431], [-6.294, -0.73, -6.421], [-2.522, 1.445, -6.42], [-7.559, 1.454, -6.424], [-1.256, 3.636, -6.421], [-5.034, 1.455, -6.425], [-3.78, -0.722, -6.419], [-1.259, 2.178, -5.916], [-7.558, -0.003, -5.915], [-3.78, 2.18, -5.91], [-8.814, -2.182, -5.906], [-6.297, 2.18, -5.908], [-5.034, 0.0, -5.907], [-2.517, -0.001, -5.905], [-7.556, -0.004, -4.371], [-3.775, 2.184, -4.367], [-1.257, 2.18, -4.372], [-6.293, 2.178, -4.364], [-8.814, -2.179, -4.365], [-5.038, -0.0, -4.366], [-2.521, -0.0, -4.366], [-5.036, 2.908, -3.852], [-2.515, 2.908, -3.854], [-3.78, 0.729, -3.855], [-8.811, 0.726, -3.855], [-1.262, 0.728, -3.854], [-6.298, 0.723, -3.855], [-7.554, -1.455, -3.854], [-5.036, 2.907, -2.313], [-2.518, 2.907, -2.313], [-3.777, 0.727, -2.313], [-8.812, 0.727, -2.313], [-1.259, 0.727, -2.313], [-6.294, 0.727, -2.313], [-7.553, -1.454, -2.313], [-3.777, -0.727, -1.799], [-1.259, 3.634, -1.799], [-2.518, 1.454, -1.799], [-7.553, 1.454, -1.799], [0.0, 1.454, -1.799], [-5.036, 1.454, -1.799], [-6.294, -0.727, -1.799], [-3.777, -0.727, -0.257], [-1.259, 3.634, -0.257], [-2.518, 1.454, -0.257], [-7.553, 1.454, -0.257], [0.0, 1.454, -0.257], [-5.036, 1.454, -0.257], [-6.294, -0.727, -0.257], [-2.518, 0.0, 0.257], [0.0, 4.361, 0.257], [-1.259, 2.18, 0.257], [-6.294, 2.18, 0.257], [-7.553, 0.0, 0.257], [-3.777, 2.18, 0.257], [-5.036, 0.0, 0.257], [-2.518, 0.0, 1.799], [0.0, 4.361, 1.799], [-1.259, 2.18, 1.799], [-6.294, 2.18, 1.799], [-7.553, 0.0, 1.799], [-3.777, 2.18, 1.799], [-5.036, 0.0, 1.799], [-1.259, 0.727, 2.313], [-7.553, -1.454, 2.313], [-8.812, 0.727, 2.313], [-5.036, 2.907, 2.313], [-6.294, 0.727, 2.313], [-2.518, 2.907, 2.313], [-3.777, 0.727, 2.313], [-1.264, 0.729, 3.856], [-7.556, -1.456, 3.854], [-8.811, 0.727, 3.853], [-5.037, 2.907, 3.851], [-6.293, 0.728, 3.857], [-2.52, 2.908, 3.855], [-3.782, 0.73, 3.856], [-7.553, 1.457, 4.369], [-1.254, 3.631, 4.368], [-6.292, -0.73, 4.364], [-3.784, -0.726, 4.364], [-2.523, 1.461, 4.372], [-0.007, 1.451, 4.367], [-5.037, 1.457, 4.374], [-7.558, 1.459, 5.91], [-1.259, 3.627, 5.914], [-6.292, -0.729, 5.909], [-3.785, -0.73, 5.904], [-2.522, 1.458, 5.916], [-0.012, 1.448, 5.915], [-5.038, 1.454, 5.927], [-7.56, -0.0, 6.379], [-2.523, -0.001, 6.369], [-6.299, 2.178, 6.436], [-3.78, 2.183, 6.434], [-1.263, 2.178, 6.451], [-8.819, 2.175, 6.442], [-5.035, 0.003, 6.438], [-7.564, 0.001, 7.873], [-2.522, 0.0, 7.852], [-6.299, 2.19, 8.03], [-3.782, 2.199, 8.034], [-8.828, -2.186, 8.056], [-5.037, -0.014, 8.03], [-1.261, 2.177, 8.082], [-2.526, 2.954, 8.478], [-7.56, -1.431, 8.47], [-8.775, 0.702, 8.493], [-3.748, 0.717, 8.466], [-1.311, 0.697, 8.503], [-6.318, 0.71, 8.47], [-5.046, 2.915, 8.512], [-7.371, -0.162, 9.931], [-2.596, -0.023, 9.938], [-4.946, 1.655, 10.756], [-0.165, 4.038, 11.402], [-6.884, -0.43, 12.243], [-4.659, -0.477, 12.975], [-2.784, 1.735, 13.841], [-8.662, -0.375, 13.726], [-0.648, 3.964, 14.408], [-6.46, 1.748, 14.498], [-4.436, -0.446, 15.32], [-2.233, -0.411, 16.076], [-8.987, -0.411, 16.84], [-6.022, -0.411, 16.958], [-6.848, 1.766, 17.562], [-3.882, 1.767, 17.671], [-1.824, 3.948, 18.432], [-8.435, 1.801, 19.199], [-6.411, -0.397, 20.024], [-3.411, -0.428, 20.099], [-4.213, 1.73, 20.786]]}}], "notes_on_the_results": {"notes": ["the search could add or remove atoms at the chemical potentials given, as if from a reservoir, and the interface energy includes what that gained; had the two crystals been their only source, with pure elements left over, the same cells would give 3.28 J/m², or less if those elements reacted in turn", "the learned potential has this contact's own cell up to 5% from r²SCAN's, so its choice of cells is less sure", "the learned potential has no spin; in r²SCAN the moments were started parallel, and some may have turned over; no other start was tried, though another order may lie lower, and the real crystal may be antiferromagnetic or nonmagnetic"]}, "run_times": ["structure search with the learned potential PET-MAD, 2 runs (168 to 236 atoms): 902 to 1,157 s each on 16 vCPUs (AMD EPYC).", "r²SCAN relaxation in our DFT code, 2 runs (168 to 236 atoms): 2,387 to 2,576 s each on 16 vCPUs (Intel Xeon).", "r²SCAN single point in our DFT code (236 atoms): 2,336 s on 16 vCPUs (Intel Xeon).", "r²SCAN single point in our DFT code (168 atoms): 590 s on 16 vCPUs (Intel Xeon).", "r²SCAN relaxation of the bulk contact, strained and unstrained, in our DFT code, 2 runs (6 atoms): 194 to 225 s each on 4 vCPUs (AMD EPYC)."]}